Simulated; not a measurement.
{"formula": "PdAg6Au12", "space_group": "R-3", "property": "electric field gradients and quadrupole couplings", "method": {"name": "r²SCAN", "program": "our DFT code", "known_error": "These runs use's own PAW data, which differ from the ground state's."}, "notes": ["The gradients are for atoms at rest. Vzz is the tensor's principal value of largest size. A coupling is the size of eQVzz/h, for the isotope's tabulated quadrupole moment Q (Stone, IAEA, INDC(NDS)-0833, 2021). A site's number counts its element's sites in the structure's order.", "Spin–orbit coupling is left out, which can move the gradients at and beside Au. In our tests it moved some heavy elements' by next to nothing, and Bi's in Bi₂Se₃ by over half."], "caution": "Some of these results are doubtful; see the notes after them.", "values": {"sites": {"Pd": {"Vzz_1e21_V_per_m2": 2.02, "asymmetry": 0.0, "isotope": "105Pd", "quadrupole_coupling_size_MHz": 32.2, "highest_NQR_line_MHz": 9.66}, "Ag": {"Vzz_1e21_V_per_m2": 1.13, "asymmetry": 0.24}, "Au1": {"Vzz_1e21_V_per_m2": 4.5, "asymmetry": 0.35, "Vzz_axis": "at 86° to its shortest bond (to Au)", "isotope": "197Au", "quadrupole_coupling_size_MHz": 59.6, "highest_NQR_line_MHz": 30.4}, "Au2": {"Vzz_1e21_V_per_m2": -3.62, "asymmetry": 0.68, "Vzz_axis": "at 31° to its shortest bond (to Au)", "isotope": "197Au", "quadrupole_coupling_size_MHz": 47.9, "highest_NQR_line_MHz": 25.8}}}, "structure": {"cell": {"a": 12.624, "c": 7.141}, "sites": [["Pd", "3a", 0, 0, 0], ["Ag", "18f", 0.0177, 0.1395, 0.6662], ["Au", "18f", 0.0346, 0.2802, 0.3305], ["Au", "18f", 0.0728, 0.5613, 0.6687]], "relaxed_in": "r²SCAN", "starting_structure": "a calculated one from the Alexandria database"}, "ground_state": {"method": "r²SCAN", "program": "our DFT code", "energy_above_hull_meV_per_atom": 16, "magnetic_order": "none"}, "notes_on_the_results": {"notes": ["At Au1, a coarser mesh of k-points changes the gradient by 9%.", "At Au2, a coarser mesh of k-points changes the gradient by 14%.", "By Löwdin's projections in our DFT code, Au1's d orbitals hold 9.79 electrons, and dxy + dx²−y² − (dxz + dyz)/2 − dz² is −0.01, with z along the axis of Vzz; Au2's d orbitals hold 9.78 electrons, and dxy + dx²−y² − (dxz + dyz)/2 − dz² is +0.01, with z along the axis of Vzz. These counts move charge from anions to cations, so they compare only between sites with like neighbours, and to about 0.03 electron. A positive imbalance makes Vzz more positive, but uneven p orbitals, which aren't counted, often outweigh it.", "The gradient at Pd is what is left of large parts that cancel. In our repeats of gradients over 0.3 × 10²¹ V/m² that passed our other checks, our DFT code's and VASP's sizes differed by over a quarter at 3 of 36 sites of Pd.", "The gradient at Au1 and Au2 is less sure than the known error says. Those of linear gold(I) were 11 to 38% too small, and those of square-planar gold(III) up to 1.9 mm/s off, most of all where the measured one is near zero.", "At Pd and Ag, a coarser mesh of k-points may change the gradient by up to a quarter, or by 0.04 × 10²¹ V/m² where it is small."]}, "run_times": {"this_property": ["Our DFT code, r²SCAN single point with electric field gradients (19 atoms, 640 k-points): 36 s on 16 vCPUs (Intel Xeon).", "Our DFT code, r²SCAN single point with electric field gradients on a coarser k-mesh as a check (19 atoms, 7×7×7 k-mesh): 2.4 min on 4 vCPUs (Intel Xeon).", "Our DFT code, r²SCAN single point (19 atoms, 256 k-points): 49 s on 16 vCPUs (Intel Xeon).", "Together these used 32 vCPU-minutes."]}}